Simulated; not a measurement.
{"formula": "NiPdAu2", "space_group": "P4/mmm", "property": "relaxed structure and formation energy", "method": {"name": "r²SCAN", "program": "our DFT code", "known_error": "On magnetic metals in our tests, it missed measured formation enthalpies by 0.08 eV per atom and volumes by 2% on average. Its competing phases and elements may have used any of our builds. Put on one zero, their energies agreed within 0.13 meV per atom in nine of ten, but about one magnetic run in fifty ended in another state."}, "notes": ["A learned potential took the relaxation's first steps, and DFT finished it. No distortion of lower symmetry was looked for, except any that an order of spins or orbitals brings, so the crystal may be unstable against one.", "The values with spin–orbit coupling rest on a further run, with no atom moved and the spins started along c. All the others leave it out. In our tests on six compounds, our DFT code and VASP differed by 0.01 eV per atom on average in the coupling's effect on the formation energy.", "The hull is built from a list of measured and predicted phases of these elements, in the same method. Most of those were relaxed by a learned potential and then loosely by DFT, which in a few left the potential's cell as it was.", "In our tests the cohesive energies of 22 transition metals missed by 0.4 eV per atom on average, and a compound carries its elements' errors in proportion.", "The states at the Fermi level are averaged over about 0.1 eV.", "The formation energy is relative to ferromagnetic fcc Ni, fcc Pd (ferromagnetic in r²SCAN, unlike the real metal; the moments lower that metal by about 10 meV per Pd atom) and fcc Au.", "Our list of phases has no other structure of this formula, so none was compared.", "r²SCAN can give a metal moments that are too large, or that the real one lacks, and can choose the wrong order."], "structure": {"cell": {"a": 2.9, "c": 7.204}, "sites": [["Ni", "1a", 0, 0, 0], ["Pd", "1b", 0, 0, 0.5], ["Au", "2h", 0.5, 0.5, 0.231]], "relaxed_in": "r²SCAN", "before_relaxation": {"source": "a calculated one from the Alexandria database", "space_group": "P4/mmm", "cell": {"a": 3.002, "c": 6.954}, "sites": [["Ni", "1a", 0, 0, 0], ["Pd", "1b", 0, 0, 0.5], ["Au", "2h", 0.5, 0.5, 0.2305]]}}, "values": {"formation_energy_eV_per_atom": 0.007, "energy_above_hull_meV_per_atom": 85, "cohesive_energy_eV_per_atom": 3.89, "band_gap_eV": 0.0, "states_at_fermi_level_per_eV_per_atom": 0.69, "unenhanced_sommerfeld_coefficient_mJ_per_K2_per_mol_of_atoms": 1.62, "density_g_per_cm3": 15.32, "volume_Å3_per_atom": 15.14, "magnetic_order": "antiferromagnetic", "kind_of_order_is_decided_in_this_method": true, "net_moment_μB_per_formula_unit": 0.0, "formation_energy_with_spin_orbit_eV_per_atom": -0.009, "band_gap_with_spin_orbit_eV": 0.0, "states_at_fermi_level_with_spin_orbit_per_eV_per_atom": 0.69, "dimensions_of_bonding": 3, "is_polar": false, "nearest_neighbours_Å": {"Ni–Au": 2.64, "Pd–Au": 2.82}, "neighbours": {"Ni": "8 Au at 2.64 Å and 4 Ni at 2.90 Å [cuboctahedron]", "Pd": "8 Au at 2.82 Å and 4 Pd at 2.90 Å [cuboctahedron]", "Au": "4 Ni at 2.64 Å, 4 Pd at 2.82 Å and 4 Au at 2.90 Å"}, "shortest_distances_of_other_pairs_Å": {"Ni–Pd": 3.6}, "lowest_mixture_of_other_formulas": [{"formula": "Pd4Au7", "space_group": "P-1", "share_of_atoms": 0.5, "formation_energy_eV_per_atom": -0.107, "structure_is_by_analogy": true}, {"formula": "Pd3Au8", "space_group": "C2/m", "share_of_atoms": 0.25, "formation_energy_eV_per_atom": -0.099, "structure_is_from": "Alexandria"}, {"formula": "Ni", "share_of_atoms": 0.25}], "energy_above_that_mixture_meV_per_atom": 85}, "run_times": {"relaxation_and_ground_state": ["The learned potential PET-OMat, first guess at the structure, which DFT may not use (4 atoms): 10 s on 4 vCPUs (AMD EPYC).", "Our DFT code, r²SCAN single point, 11 runs: from 7 s (4 atoms, 726 k-points, light settings) to 29 s (8 atoms, 384 k-points, spin-polarised, light settings) on 4 vCPUs (AMD EPYC), summing to 2.8 min.", "Our DFT code, r²SCAN single point, 3 runs (spin-polarised): from 23 s (16 atoms, 192 k-points, light settings) to 29 s (8 atoms, 1,728 k-points) on 16 vCPUs (AMD EPYC), summing to 75 s.", "Our DFT code, r²SCAN relaxation (4 atoms, 600 k-points, spin-polarised, 6 steps): 19 s on 4 vCPUs (AMD EPYC).", "Our DFT code, r²SCAN relaxation, 3 runs (spin-polarised): from 18 s (4 atoms, 3,456 k-points, 5 steps) to 50 s (8 atoms, 1,728 k-points, 5 steps) on 16 vCPUs (AMD EPYC), summing to 93 s.", "Our DFT code, r²SCAN single point (8 atoms, 392 k-points, spin-polarised, light settings): 30 s on 4 vCPUs (AMD EPYC).", "Our DFT code, r²SCAN single point with band energies (8 atoms, 1,728 k-points, bands at 316 k-points, spin-polarised): 38 s on 16 vCPUs (AMD EPYC).", "Our DFT code, r²SCAN single point with density of states (8 atoms, 150 k-points, 1,200-point k-mesh for the density of states, spin-polarised): 20 s on 16 vCPUs (AMD EPYC).", "Our DFT code, r²SCAN+SOC single point with density of states (8 atoms, 150 k-points, 1,200-point k-mesh for the density of states): 44 s on 16 vCPUs (AMD EPYC).", "Together these used 87 vCPU-minutes."]}}